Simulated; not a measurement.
{"formula": "Ca2MgRh2Sn3", "space_group": "Cm", "property": "relaxed structure and formation energy", "method": {"name": "r²SCAN", "program": "dft", "known_error": "On alloys and other crystals with few anions or none in our tests, it missed measured formation enthalpies by 0.05 eV per atom and volumes by 1.5% on average. Its competing phases and elements may have used any of our builds. Put on one zero, their energies agreed within 0.13 meV per atom in nine of ten, but about one magnetic run in fifty ended in another state."}, "notes": ["A learned potential took the relaxation's first steps, and DFT finished it. No distortion of lower symmetry was looked for, except any that an order of spins or orbitals brings, so the crystal may be unstable against one.", "The values with spin–orbit coupling rest on a further run, with no atom moved. All the others leave it out.", "The hull is built from a list of measured and predicted phases of these elements, in the same method. Most of those were relaxed by a learned potential and then loosely by DFT, which in a few left the potential's cell as it was.", "In our tests the cohesive energies of 22 transition metals missed by 0.4 eV per atom on average, and a compound carries its elements' errors in proportion.", "The states at the Fermi level are averaged over about 0.1 eV.", "A label such as Ca1 counts that element's sites, in the structure's order.", "The formation energy is relative to fcc Ca, hcp Mg, fcc Rh and grey Sn.", "Our list of phases has no other structure of this formula, so none was compared.", "r²SCAN puts grey tin, the reference for Sn, about 0.1 eV per atom too far below white tin, the metal (against the real difference in Mehl et al., arXiv:2010.07168). So a metal's formation energy can be about 0.1 eV too high for each Sn atom, as our fit to measured intermetallics also finds, with a wide scatter. That changes its energy above the hull only where elemental Sn is a competing phase."], "values": {"formation_energy_eV_per_atom": -0.671, "energy_above_hull_meV_per_atom": 38, "cohesive_energy_eV_per_atom": 3.99, "band_gap_eV": 0.0, "states_at_fermi_level_per_eV_per_atom": 0.42, "unenhanced_sommerfeld_coefficient_mJ_per_K2_per_mol_of_atoms": 0.99, "density_g_per_cm3": 6.25, "volume_Å3_per_atom": 22.12, "magnetic_order": "none", "formation_energy_with_spin_orbit_eV_per_atom": -0.669, "band_gap_with_spin_orbit_eV": 0.0, "states_at_fermi_level_with_spin_orbit_per_eV_per_atom": 0.42, "dimensions_of_bonding": 3, "is_polar": true, "nearest_neighbours_Å": {"Rh–Sn": 2.7, "Mg–Rh": 2.73, "Ca–Rh": 2.93}, "neighbours": {"Ca1": "3 Rh (1 at 2.93 and 2 at 3.23 Å), 8 Sn at 3.29 to 3.54 Å and 2 Mg at 3.35 Å", "Ca2": "3 Rh (1 at 2.93 and 2 at 3.23 Å), 7 Sn at 3.29 to 3.47 Å and 3 Mg (1 at 3.32 and 2 at 3.54 Å)", "Mg": "3 Rh (1 at 2.73 and 2 at 2.77 Å), 4 Sn (1 at 2.98, 2 at 3.06 and 1 at 3.38 Å) and 5 Ca (1 at 3.32, 2 at 3.35 and 2 at 3.54 Å)", "Rh1": "5 Sn (2 at 2.70, 1 at 2.72 and 2 at 2.81 Å), 1 Mg at 2.73 Å and 3 Ca (1 at 2.93 and 2 at 3.23 Å)", "Rh2": "4 Sn (3 at 2.70 and 1 at 2.71 Å), 2 Mg at 2.77 Å and 3 Ca (1 at 2.93 and 2 at 3.23 Å)", "Sn1": "3 Rh (2 at 2.70 and 1 at 2.72 Å), 1 Mg at 2.98 Å, 3 Sn (1 at 3.20 and 2 at 3.22 Å) and 5 Ca (2 at 3.29, 1 at 3.39 and 2 at 3.47 Å)", "Sn2": "3 Rh at 2.70 Å, 4 Sn (1 at 3.04, 1 at 3.20 and 2 at 3.22 Å) and 5 Ca (2 at 3.30, 1 at 3.38 and 2 at 3.48 Å)", "Sn3": "3 Rh (1 at 2.71 and 2 at 2.81 Å), 1 Sn at 3.04 Å, 3 Mg (2 at 3.06 and 1 at 3.38 Å) and 5 Ca (2 at 3.29, 1 at 3.39 and 2 at 3.54 Å)"}, "lowest_mixture_of_other_formulas": [{"formula": "CaSn", "space_group": "Cmcm", "share_of_atoms": 0.5, "formation_energy_eV_per_atom": -0.75, "structure_is_from": "the Materials Project"}, {"formula": "MgRh2Sn", "space_group": "Fm-3m", "share_of_atoms": 0.5, "formation_energy_eV_per_atom": -0.668, "structure_is_from": "the Materials Project"}], "energy_above_that_mixture_meV_per_atom": 38}, "structure": {"cell": {"a": 10.588, "b": 4.4, "c": 7.597, "beta": 90.61}, "sites": [["Ca", "2a", 0, 0, 0], ["Ca", "2a", 0.1287, 0, 0.5025], ["Mg", "2a", 0.4066, 0, 0.3043], ["Rh", "2a", 0.2761, 0, 0.9921], ["Rh", "2a", 0.8524, 0, 0.5118], ["Sn", "2a", 0.4187, 0, 0.6969], ["Sn", "2a", 0.7114, 0, 0.806], ["Sn", "2a", 0.7176, 0, 0.2065]], "relaxed_in": "r²SCAN", "before_relaxation": {"source": "a calculated one from the Open Quantum Materials Database", "space_group": "Cm", "cell": {"a": 10.643, "b": 4.42, "c": 7.648, "beta": 90.56}, "sites": [["Ca", "2a", 0, 0, 0], ["Ca", "2a", 0.1344, 0, 0.4966], ["Mg", "2a", 0.4126, 0, 0.3011], ["Rh", "2a", 0.2796, 0, 0.9889], ["Rh", "2a", 0.8557, 0, 0.5054], ["Sn", "2a", 0.4243, 0, 0.6938], ["Sn", "2a", 0.7131, 0, 0.8002], ["Sn", "2a", 0.7156, 0, 0.2014]]}}, "notes_on_the_results": {"notes": ["No lower state came from starting with parallel or opposed spins."]}, "run_times": {"relaxation_and_ground_state": ["The learned potential PET-MAD, first guess at the structure, which DFT may not use (8 atoms): 16 s on 4 vCPUs (AMD EPYC).", "r²SCAN single point, 7 runs (8 atoms): from 16 s (200 k-points, light settings) to 35 s (200 k-points, spin-polarised, light settings) on 4 vCPUs (AMD EPYC), summing to 3.0 min.", "r²SCAN single point, 5 runs: from 15 s (8 atoms, 540 k-points) to 27 s (16 atoms, 120 k-points, spin-polarised, light settings) on 16 vCPUs (AMD EPYC), summing to 94 s.", "r²SCAN relaxation (8 atoms, 240 k-points, 5 steps): 15 s on 16 vCPUs (AMD EPYC).", "r²SCAN single point with band energies (8 atoms, 288 k-points, bands at 377 k-points): 18 s on 16 vCPUs (AMD EPYC).", "r²SCAN single point with density of states (8 atoms, 108 k-points, 864-point k-mesh for the density of states): 18 s on 16 vCPUs (AMD EPYC).", "r²SCAN+SOC single point with density of states (8 atoms, 108 k-points, 864-point k-mesh for the density of states): 46 s on 16 vCPUs (AMD EPYC).", "Together these used 64 vCPU-minutes."]}}